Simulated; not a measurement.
{"formula": "Ti2Fe3Al", "space_group": "P4/mmm", "property": "orbital make-up of the electronic states", "method": {"name": "r²SCAN, with Löwdin's projections of the states", "program": "our DFT code", "known_error": "In our tests on 61 crystals, our DFT code and VASP agreed within 0.05 eV on a centre and 1 point on a share nine times in ten, but another choice of orbitals often changes a share by 10 to 60% of itself, and typically moves a centre by 0.1 eV, or by 0.3 for an early metal's d and 0.7 for a metal's p."}, "notes": ["Our DFT code projects the states on free atoms' orbitals, made orthogonal by Löwdin's method, and our own script averages over energy, so counts and shares are approximate.", "A shell's centre is the mean energy of the middle 80% of its filled states, over all its element's atoms, and its marks are the means around their 10% and 90% points. Its count includes its share of the bonds, so a formally empty shell has one too.", "Energies are from the Fermi level, and states are counted down to −12 eV, or −17 for Ti 3d and Al 3p. A shell may have gaps between its marks, so its centre is a mean and needn't be a level. Weight in a distant band can pull a mark far out, and the centre too.", "Densities of states are of both spins, and are converged to about 5%, except beside narrow peaks and in dips. Those at the Fermi level are averaged over about 0.1 eV, so beside a steep edge they take in its tail.", "The rest of the states lies in shells that aren't named, such as most elements' outer s, or in no orbital, as between the atoms. Most metals' empty p shells aren't projected on, so their neighbours' counts and shares take in part of that weight.", "The remaining notes are on the crystal's structure and ground state.", "r²SCAN puts the magnetic metals Cr, Fe and Co too low in energy beside many of their compounds, so one that has been made can seem unstable, most of all where that element is among its competing phases."], "caution": "The crystal's structure or ground state is in some doubt; see the notes after the results.", "values": {"filled_shells": {"Ti 3d": {"electrons_per_atom": 2.9, "centre_eV": -1.88, "lower_mark_eV": -3.4, "upper_mark_eV": -0.6}, "Fe 3d": {"electrons_per_atom": 7.0, "centre_eV": -1.32, "lower_mark_eV": -2.9, "upper_mark_eV": -0.3}, "Al 3p": {"electrons_per_atom": 2.4, "centre_eV": -3.35, "lower_mark_eV": -6.7, "upper_mark_eV": -0.8}}, "states_at_the_fermi_level_per_eV_per_atom": 0.72, "mean_states_per_eV_per_atom_in_ranges_from_the_fermi_level": {"−1.5 to 0 eV": 1.83, "−0.3 to 0 eV": 1.46, "0 to 0.3 eV": 0.34, "0 to 1.5 eV": 0.36}, "shares_at_the_fermi_level_percent": {"Fe 3d": 65, "Ti 3d": 14, "Al 3p": 6, "the rest": 15}, "states_at_the_fermi_level_per_eV_per_atom_of_its_element": {"Ti 3d": 0.31, "Fe 3d": 0.93, "Al 3p": 0.24}}, "structure": {"cell": {"a": 2.914, "c": 8.669}, "sites": [["Ti", "2g", 0, 0, 0.1722], ["Fe", "1c", 0.5, 0.5, 0], ["Fe", "2h", 0.5, 0.5, 0.3342], ["Al", "1b", 0, 0, 0.5]], "relaxed_in": "r²SCAN", "starting_structure": "a calculated one from the Alexandria database"}, "ground_state": {"method": "r²SCAN", "program": "our DFT code", "energy_above_hull_meV_per_atom": 105, "magnetic_order": "none", "kind_of_order_is_decided_in_this_method": false}, "notes_on_the_results": {"notes": ["Within 1.5 eV of the Fermi level the density of states, per eV and atom and averaged over about 0.1 eV, is highest (2.39) at −0.40 eV. It stays above half of that from −1.98 to −0.08 eV, which reaches beyond those 1.5 eV. Within 1.5 eV of the Fermi level it is lowest (0.058) at +0.80 eV.", "The remaining notes are on the crystal's structure and ground state.", "The crystal lies 105 meV per atom above another structure of this formula, one built by analogy with a form of Zr₂Fe₃Al, in space group P6_3/mmc.", "The magnetic order is undecided, since the lowest states are too close to rank with confidence."]}, "run_times": {"this_property": ["Our DFT code, r²SCAN single point with density of states (6 atoms, 576 k-points, 3,872-point k-mesh for the density of states): 28 s on 4 vCPUs (AMD EPYC)."]}}